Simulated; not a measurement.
{"formula": "LiNbO3", "space_group": "R3c", "property": "core-level shift in X-ray photoemission", "of": {"line": "Li 1s", "reference": "lithium, in space group 229"}, "method": {"name": "r²SCAN without spin–orbit coupling, with a core electron taken out of one atom in a supercell of 80 atoms, and the valence electrons relaxed (ΔSCF). Our own script subtracts the reference crystal's result", "program": "VASP 6.6.1, with our DFT code and pydefect 0.10.1 for a charged supercell's images", "known_error": "In our tests on 16 lines of oxides with a gap, 11 shifts were 0.4 to 1.5 eV above the measured ones, by 1.1 on average, and the others, which were Ti's and those of the narrow-gap Bi₂O₂Se, were up to 0.8 below them."}, "notes": ["The hole leaves the supercell charged. The screening part includes a correction of +0.45 eV for its periodic images, with the electrons' permittivity of 4.7 to 5.0 that our DFT code gives in r²SCAN.", "Counted from the valence band's top, as the known error's measurements of such crystals are too, a shift tells as much of that top as of the atom's charge. Counted from the Fermi level, as most spectra are, the line would lie higher by up to that top's real distance from the conduction band. The top is r²SCAN's, whose error differs between kinds of state, so a small shift between two crystals with unlike tops may be the functional's.", "A positive shift is a higher binding energy than the reference's. The initial-state part is from the level's depth in the ground state, and the screening part is positive where the hole is screened less well than in the reference. Satellites, vibrations and surfaces are left out.", "The level's depth is from the crystal's own cell, and the screening part from two runs of the supercell with the same settings, with the hole and without. There the hole's atom is a species of its own, and the others may have softer PAW files.", "The reference was calculated at its measured structure.", "The remaining notes are on the crystal's structure and ground state.", "In a wide-gap oxide of Ti, V, Nb, Ta, Mo or W, the gap in r²SCAN is typically 0 to 15% below the measured edge of absorption, by our tests."], "structure": {"cell": {"a": 5.137, "c": 13.885}, "sites": [["Li", "6a", 0, 0, 0], ["Nb", "6a", 0, 0, 0.2178], ["O", "18b", 0.0448, 0.3436, 0.2808]], "relaxed_in": "r²SCAN", "starting_structure": "a measured one from the Crystallography Open Database"}, "values": {"binding_energy_from_the_valence_band_top_eV": 52.36, "binding_energy_shift_eV": -2.34, "initial_state_part_eV": -4.58, "screening_part_eV": 2.24, "counted_from": "the valence band's top", "reference_counted_from": "the Fermi level"}, "ground_state": {"method": "r²SCAN", "program": "our DFT code", "energy_above_hull_meV_per_atom": 0, "magnetic_order": "none"}, "run_times": {"this_property": ["Our DFT code, r²SCAN DFPT permittivity and Born charges with their ground state (10 atoms, 108 k-points, 108-point k-mesh for the density and further k-points of its own for the field's response): 10 s on 4 vCPUs (AMD EPYC).", "pydefect, image-charge correction: 3 s on 4 vCPUs (Intel Xeon).", "Its runs, timed or not, include those on its reference."]}}